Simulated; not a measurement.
{"formula": "PdCu", "space_group": "Pm-3m", "property": "lattice thermal conductivity", "of": {"temperature_K": 600}, "method": {"name": "the phonons' Boltzmann equation with three-phonon, four-phonon and isotope scattering but none by electrons, and wave-like tunnelling between branches, on forces from r²SCAN", "program": "The DFT code, phono3py 4.13 and FourPhonon 1.3, with our own scripts for the force constants", "known_error": "In our test on six metals, against the lattice's part in published calculations that have the electrons' scattering, three came within 15% and three were about 2 to 4 times too high, and four carbides and nitrides that we checked for their high values were 4 to 9 times too high."}, "notes": ["The conductivity is a mean over directions, for the perfect lattice as it is at 0 K, whether or not that survives to this temperature.", "The force constants were fitted to the forces in 72 randomly displaced supercells, without the long-range forces of Born charges, which need a gap.", "In r²SCAN the crystal has no gap, or one of under 0.1 eV. Heat that electrons carry, which is most of a good metal's, is left out, and so is their scattering of phonons. In our test, InAs, InSb and black phosphorus, whose calculated gaps are under 0.1 eV, came within 13% of their measured conductivities. Cu, TiC and θ-TaN came within 15% of the lattice's part in published calculations that have that scattering, but W was 4 times as high. Al was about 2 to 3.5 times as high as published even without it.", "The strongest bonds set the cubic forces' share, which says little of a loosely held atom.", "The carriers' medians are weighted by the heat that each mode carries, and that of the free path needn't be the product of the other two. These medians follow whichever modes still carry the heat, so more scattering can raise them.", "Branches are counted from the lowest at each wavevector.", "The phonons' mesh has 9,261 wavevectors, and a listed mode's share of the heat is that of all its equivalent wavevectors together. The modes nearest Γ also stand for the longer waves that the mesh misses, so their shares, and those of the lowest frequencies, depend on the mesh. The four-phonon rates are sampled at random, so the lifetime and share of a mode that is scattered mostly that way can be far off.", "Tunnelling between branches is in the conductivity, and is left out of the shares of the heat and of the medians. Tunnelling isn't calculated again for any figure in grains, with one isotope or without four-phonon scattering.", "The grains' walls are taken to scatter every phonon.", "The heat capacity and the diffusivity too are the vibrations' alone.", "The supercells' electrons are smeared by 0.2 eV, which weakens any anomaly that comes from the Fermi surface.", "Wavevectors q are in the reciprocal axes of the conventional cell."], "caution": "Some of these results are doubtful; see the notes after them.", "values": {"conductivity_W_per_m_K": 3.1, "isotopically_pure_conductivity_W_per_m_K": 3.1, "conductivity_in_100_nm_grains_W_per_m_K": 2.9, "lattice_thermal_diffusivity_mm2_per_s": 1.0, "isochoric_heat_capacity_MJ_per_m3_K": 3.09, "heat_carriers": {"median_free_path_nm": 2.8, "median_speed_km_per_s": 2.8, "median_lifetime_ps": 0.9, "percent_of_heat_capacity_that_carries_half_the_heat": 6.2}, "frequency_below_which_heat_is_carried_cm-1": {"50%": 79, "90%": 180}, "percent_of_heat_by_frequency_cm-1": {"0 to 20": 4, "20 to 40": 13, "40 to 60": 15, "60 to 80": 19, "80 to 100": 15, "100 to 120": 12, "120 to 140": 9, "140 to 160": 3, "160 to 180": 0, "180 to 200": 5, "over 200": 5}, "percent_of_heat_by_branch": {"1": 34, "2": 28, "3": 28, "4": 4, "5": 5, "6": 2}, "modes_that_carry_the_most_heat": [{"branch": 3, "at": "q = (1/21, 0, 0)", "equivalent_wavevectors": 6, "frequency_cm-1": 22, "speed_km_per_s": 4.2, "lifetime_ps": 26, "percent_of_heat": 2.9}, {"branch": 3, "at": "q = (1/21, 1/21, 0)", "equivalent_wavevectors": 12, "frequency_cm-1": 38, "speed_km_per_s": 5.0, "lifetime_ps": 8.0, "percent_of_heat": 2.2}, {"branch": 3, "at": "q = (2/21, 1/21, 0)", "equivalent_wavevectors": 24, "frequency_cm-1": 57, "speed_km_per_s": 4.8, "lifetime_ps": 4.5, "percent_of_heat": 1.8}, {"branch": 3, "at": "q = (2/21, 1/21, 1/21)", "equivalent_wavevectors": 24, "frequency_cm-1": 66, "speed_km_per_s": 4.9, "lifetime_ps": 4.3, "percent_of_heat": 1.7}, {"branch": 1, "at": "q = (1/21, 0, 0)", "equivalent_wavevectors": 6, "frequency_cm-1": 16, "speed_km_per_s": 3.1, "lifetime_ps": 27, "percent_of_heat": 1.6}, {"branch": 2, "at": "q = (1/21, 0, 0)", "equivalent_wavevectors": 6, "frequency_cm-1": 16, "speed_km_per_s": 3.1, "lifetime_ps": 27, "percent_of_heat": 1.6}, {"branch": 2, "at": "q = (1/21, 1/21, 0)", "equivalent_wavevectors": 12, "frequency_cm-1": 23, "speed_km_per_s": 3.0, "lifetime_ps": 14, "percent_of_heat": 1.3}, {"branch": 1, "at": "q = (2/21, 1/21, 0)", "equivalent_wavevectors": 24, "frequency_cm-1": 22, "speed_km_per_s": 3.8, "lifetime_ps": 4.1, "percent_of_heat": 1.0}], "heat_capacity_weighted_anharmonic_linewidth_percent_of_frequency": 7.4, "cubic_forces_at_classical_thermal_displacements_percent_of_harmonic": 28, "four_phonon_percent_of_heat_carrying_phonons_scattering": 17, "tunnelling_percent_of_conductivity": 6}, "structure": {"cell": {"a": 2.98}, "sites": [["Pd", "1a", 0, 0, 0], ["Cu", "1b", 0.5, 0.5, 0.5]], "relaxed_in": "r²SCAN", "starting_structure": "a measured one from the Crystallography Open Database"}, "ground_state": {"method": "r²SCAN", "program": "dft", "energy_above_hull_meV_per_atom": 0, "magnetic_order": "none"}, "notes_on_the_results": {"notes": ["The conductivity would be 23% higher without four-phonon scattering, and 6% lower in the relaxation-time approximation.", "Our own correction for the longest sound waves, which phono3py's mesh samples poorly, gives 4% of the conductivity.", "At 600 K its phonons are strongly damped. Heat then also shifts their frequencies, which is left out, and can change the value by a third or more.", "A separate calculation of its harmonic spectrum, by frozen waves, found no imaginary mode at its own wavevectors.", "The remaining notes are on the crystal's structure and ground state.", "Learned potentials relaxed some other structures of this formula and put them higher, and DFT didn't calculate them, so one may still be lower."]}, "run_times": {"this_property": ["Drawing of randomly displaced supercells: 1 s on 4 vCPUs (AMD EPYC).", "r²SCAN single point, 74 runs: from 15 s (20 atoms, 60 k-points) to 4.3 min (30 atoms, 120 k-points) on 16 vCPUs, summing to 49 min.", "r²SCAN single point, 2 runs (16 atoms, 72 k-points): 48 s each on 4 vCPUs (AMD EPYC).", "phono3py and FourPhonon, phonon Boltzmann transport with three-phonon scattering and randomly sampled four-phonon processes, after a fit of force constants to given forces (2 atoms, 9,261 three-phonon q-points): 2.4 min on 16 vCPUs (Intel Xeon).", "Together these used 14 vCPU-hours."]}}